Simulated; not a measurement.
{"formula": "Sc3CNS", "space_group": "P-3m1", "property": "optical response and colour of a metal", "method": {"name": "r²SCAN", "program": "dft", "known_error": "In our tests on 21 metals, its reflectance near 633 nm missed the measured one by 4 percentage points in the median, but by 19 to 28 in copper, TiN and AuAl₂, and in an earlier test by 38 in VN."}, "notes": ["The spectrum is that of independent particles, without local fields or spin–orbit coupling. The free electrons' damping isn't calculated, but taken as 0.1 eV. The transitions between bands are smeared by 0.1 eV, and their lifetimes, which would smooth peaks and dips, are left out.", "A reflectance is a flat surface's at normal incidence, and the colour is that of its mirror reflection in daylight. They and ε are means over polarisations. The film is free-standing and has that mean ε, and the sunlight is AM1.5G. The sphere is far smaller than the wavelength, and a value for a range is a mean over photon energy. The dip is the lowest clear local minimum from 390 to 750 nm, and its place is only rough.", "These are the figures of the magnetic order that is given, and can change much with that order. The plasma energy and colour can be far off if the moments are false.", "The lowest plasmon is taken as the first energy at which ε₁ rises through zero with an ε₂ under 2, or under 5 if that zero is sharp. The strongest peak of energy loss can lie far higher. Over 8 eV ε₁ often grazes zero, so the plasmon can be many eV wide, and another zero could have counted. Its energy hasn't been tested against measurement."], "caution": "The crystal's structure or ground state is in some doubt; see the notes after the results.", "structure": {"cell": {"a": 3.346, "c": 17.237}, "sites": [["Sc", "1a", 0, 0, 0], ["Sc", "1b", 0, 0, 0.5], ["Sc", "2d", "1/3", "2/3", 0.1437], ["Sc", "2d", "1/3", "2/3", 0.3513], ["C", "2d", "1/3", "2/3", 0.5825], ["N", "2d", "1/3", "2/3", 0.9244], ["S", "2c", 0, 0, 0.2417]], "relaxed_in": "r²SCAN", "starting_structure": "a calculated one from the Open Quantum Materials Database"}, "values": {"unscreened_plasma_energy_of_free_electrons_eV": 2.5, "least_unscreened_plasma_energy_over_polarisations_eV": 0.18, "polarisation_of_plasmon_and_onset": "across c", "lowest_plasmon_eV": 14.18, "interband_onset_eV": null, "reflectance_percent": {"450 nm": 28, "550 nm": 33, "633 nm": 29, "650 nm": 30}, "permittivity_at_633_nm": {"ε1": 6.2, "ε2": 6.3}, "dip_in_reflectance": {"wavelength_nm": 420, "reflectance_percent": 25}, "interband_ε2": {"0.5 eV": 8.3, "0.75 eV": 10, "1 eV": 4.5, "1.25 eV": 5.8, "1.5 eV": 9.4, "2 eV": 6.1, "3 eV": 4.8, "5 eV": 6.6}, "colour_CIELAB": {"L*": 63, "a*": -7, "b*": 5, "C*": 8}, "sunlight_absorbed_by_an_opaque_piece_percent": 65, "daylight_through_a_10_nm_film_percent": 46, "width_of_hyperbolic_range_eV": 0.38, "absorption_of_a_small_sphere_in_water_um2_per_um3": {"400 to 700 nm": 13, "700 to 1350 nm": 7.3}, "mean_interband_ε2_from_800_to_2500_nm": 7.8}, "ground_state": {"method": "r²SCAN", "program": "dft", "energy_above_hull_meV_per_atom": 120, "magnetic_order": "ferromagnetic", "kind_of_order_is_decided_in_this_method": false}, "notes_on_the_results": {"notes": ["The free electrons' plasma energy is 2.50 eV (3.1 across c and 0.2 along c). The plasmon is given for light polarised across c, where the crystal conducts best. That polarisation's ε₁ first rises through zero at 0.98 eV, but with an ε₂ of 6.4 that is too damped to count as a plasmon. The lowest zero that is sharp, or has little loss, is the plasmon at 14.18 eV.", "Up to 8 eV, the mean ε₂ of the transitions between bands has 5 peaks, of which the lowest in energy and the most prominent are 12 at 0.6 eV, 9.7 at 1.5 eV, 8.9 at 2.4 eV and 9.0 at 3.8 eV. For light polarised across c, the ε₂ of the transitions between bands is already over 1 at 0.3 eV, the lowest energy that is looked at, so no onset is given. A clear window, in which it stays under 1 just above the plasmon, is looked for only where the plasmon lies under 5 eV.", "At 633 nm, depending on the polarisation, it reflects 26% across c and 34% along c, a contrast of 8 points.", "Between 0.5 and 5 eV, a small sphere of it in water absorbs with its most prominent peak at 2.76 eV, where its cross-section for each volume is 19 μm² per μm³ and ε is 1.9 + 6.9i for the polarisation that absorbs most. By 5 eV that cross-section has risen further, to 34. The sphere's plasmon needs ε₁ near −3.5 and a small ε₂.", "From 0.3 eV, the lowest energy that is looked at, to 0.68 eV the crystal is hyperbolic: ε₁ is negative for one polarisation and positive for another, and in both larger in size than ε₂. The loss matters least at 0.35 eV, where ε is −61 + 31i across c and 24 + 1.1i along c. Its upper end is set by the positive ε₁, and just beyond it ε is 20 + 21i along c.", "The remaining notes are on the crystal's structure and ground state.", "The magnetic order is undecided, since no order with opposed spins was tried. DFT often gives a metal weak moments that the real one lacks, so this one's may not be real."]}, "run_times": {"this_property": ["r²SCAN single point with independent-particle optics (12 atoms, 576 k-points, 131 bands, k·p interpolation between the k-points, spin-polarised): 53 s on 16 vCPUs (Intel Xeon)."]}}